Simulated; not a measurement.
{"formula": "LiGe2N3", "space_group": "Cmc2_1", "property": "band gap's change with temperature", "method": {"name": "the non-adiabatic theory of Allen, Heine and Cardona, with r²SCAN's electrons and harmonic phonons from displaced atoms in a supercell, and a learned potential's thermal expansion", "program": "VASP 6.6.1, with our DFT code for the Born charges, the electronic permittivity and the expansion's effect on the gap; UPET 0.3.1 for the learned potentials; phonopy 4.13.0 to test the phonons; and our own scripts for the force constants, the longest polar waves, Fröhlich's estimate and the expansion", "known_error": "In our tests on tetrahedral group IV, III–V and II–VI semiconductors, 12 slopes near 300 K were typically 12% off measurement, mostly too gentle, and 15 zero-point shifts 40% off (most against the values in Miglio et al., arXiv:2011.12765), mostly too large in size, but other crystals may err far more: in LiH the method missed nearly all of the gap's measured fall from 0 to 300 K."}, "notes": ["Each shift, and each change of the cell, is from the static crystal, whose atoms are at rest. A band edge's shift is positive upward in energy. The edges' wave vectors are the ground state's, and a real or warm crystal may order its valleys otherwise. Excitons, spin–orbit coupling and the phonons' anharmonicity are left out.", "The thermal expansion is by the quasi-harmonic approximation to first order, in the learned potential PET-OMAD, on a structure that the potential relaxed and DFT didn't. Its strains are put on the cell that is given, and DFT gives their effect on the gap.", "Such potentials' expansions are typically 10 to 20% off measurement, and sometimes far more, and they often err on which axis expands more.", "The phonons were calculated in one supercell, of 96 atoms and with one wave vector for its electrons, and interpolated to a mesh of 14×14×14, with a correction for longer polar waves.", "A broadening of the levels by 20 meV leaves the polar phonons' part of the slope unsure by about 20%, and usually too steep.", "The interpolation has the atoms' dipoles but not their quadrupoles, which overstates the piezoelectric coupling to sound, and can steepen the gap's fall by a few hundredths of a meV/K.", "Fröhlich's binding, αħω, is what the field of the polar phonons alone would give a carrier at its band edge, and is only for comparison. Its mass is the square of the mean of √m over directions and over the edge's bands, a polar phonon's energy from the edge.", "The gap at 300 K is the ground state's gap plus the shift, so it has that gap's error.", "The remaining notes are on the crystal's structure and ground state.", "The gap in r²SCAN is typically 20 to 30% too narrow, by our tests."], "values": {"slope_at_300_K_meV_per_K": -0.76, "zero_point_shift_meV": -410, "shift_at_300_K_meV": -524, "change_from_0_to_300_K_meV": -114, "band_gap_at_300_K_in_r²SCAN_eV": 2.96, "by_vibrations_at_a_fixed_lattice": {"slope_at_300_K_meV_per_K": -0.63, "zero_point_shift_meV": -345, "shift_at_300_K_meV": -442}, "by_thermal_expansion": {"slope_at_300_K_meV_per_K": -0.13, "zero_point_shift_meV": -65, "shift_at_300_K_meV": -82}, "valence_edge_at_a_fixed_lattice": {"at": "Γ", "slope_at_300_K_meV_per_K": 0.38, "zero_point_shift_meV": 209, "shift_at_300_K_meV": 265}, "conduction_edge_at_a_fixed_lattice": {"at": "Γ", "slope_at_300_K_meV_per_K": -0.25, "zero_point_shift_meV": -137, "shift_at_300_K_meV": -177}, "frohlich_coupling": {"hole": 1.9, "electron": 0.67}, "frohlich_binding_meV": {"hole": 172, "electron": 61}, "frohlich_mass_m_e": {"hole": 2.5, "electron": 0.32}, "mean_electronic_permittivity": 4.8, "mean_static_permittivity": 9.0, "mean_polar_phonon_meV": 91, "mean_phonon_meV": 57, "rms_displacement_along_one_axis_pm": {"Li": {"0 K": 7.9, "300 K": 9.8}, "N": {"0 K": 5.1, "300 K": 6.7}, "Ge": {"0 K": 3.3, "300 K": 5.5}}, "volume_change_in_a_learned_potential_percent": {"0 K": 1.13, "300 K": 1.43}, "axes_change_at_300_K_in_a_learned_potential_percent": {"a": 0.43, "b": 0.51, "c": 0.48}}, "measured": ["Measured: band gap 3.9 eV (powder, diffuse reflectance).", "Measured: band gap 4.16 eV."], "structure": {"cell": {"a": 9.542, "b": 5.514, "c": 5.046}, "sites": [["Li", "4a", 0, 0.158, 0], ["Ge", "8b", 0.1635, 0.3332, 0.4952], ["N", "4a", 0, 0.2016, 0.5971], ["N", "8b", 0.1874, 0.3518, 0.1269]], "relaxed_in": "r²SCAN", "starting_structure": "a calculated one from the Materials Project"}, "ground_state": {"method": "r²SCAN", "program": "our DFT code", "energy_above_hull_meV_per_atom": 0, "band_gap_eV": 3.48, "magnetic_order": "none"}, "notes_on_the_results": {"notes": ["A second learned potential, PET-MAD, gives its own expansion, likewise of a structure that it relaxed, which moves the gap by −61 meV at 0 K and −77 meV at 300 K, with a slope of −0.120 meV/K.", "Halving that mesh moves the shifts at 0 and 300 K by 16 and 12 meV, and the slope by 0.03 meV/K.", "In VASP's runs for the vibrations, the gap between the wave vectors of the ground state's edges is 3.43 eV before any shift."]}, "run_times": {"this_property": ["Our DFT code, r²SCAN single point (12 atoms, 72 k-points): 8 s on 4 vCPUs (AMD EPYC).", "Our DFT code, r²SCAN DFPT permittivity and Born charges with their ground state (12 atoms, 72 k-points, further k-points of its own for the field's response): 14 s on 4 vCPUs (Intel Xeon 6975P-C).", "The learned potential PET-OMAD, relaxation, and quasi-harmonic phonons in supercells (12-atom unit cell): 1.8 min on 4 vCPUs (AMD EPYC).", "Our DFT code, r²SCAN single point, 7 runs (12 atoms, 288 k-points): 14 to 18 s each on 4 vCPUs (Intel Xeon), summing to 1.9 min.", "Our DFT code, r²SCAN single point with band energies, 10 runs (12 atoms, 72 k-points): from 11 s (bands at 24 k-points) to 16 s (bands at 54 k-points) on 4 vCPUs, summing to 2.4 min.", "The learned potential PET-MAD, relaxation, and quasi-harmonic phonons in supercells (12-atom unit cell): 2.2 min on 4 vCPUs (AMD EPYC)."]}}